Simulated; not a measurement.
{"film": "amorphous Ga–Zn oxide (Ga:Zn = 1:1)", "defect": "one H in an oxygen vacancy", "method": "Plane-wave PAW DFT in VASP 6.6.1, with the potentials In_d, Ga_d_GW, Zn, O and H, at 450 eV, in a periodic amorphous cell of about 72 metal atoms, made self-consistent at the one k-point (¼, ¼, ¼). Each run begins with a rough one in PBEsol, which in a charged cell gives a BRMIX warning, as it starts from neutral atoms. Every run is a single point at a structure that r²SCAN relaxed in our DFT code, in a cell that a learned potential had quenched. A defect's structure is a minimum from a search about one site. It needn't be the lowest there, nor its charge the stable one. The cell has one defect for about 100 O, and a uniform background cancels any charge. Its O are matched to the perfect film's by the least movement, which also names any vacant site, and a distance from the defect is from the nearest of that site and its H. r²SCAN and LAK are meta-GGAs, and HSE06 is a screened hybrid. A hyperfine coupling, as ESR or ENDOR sees it, is between the cell's one unpaired electron and a nucleus, with the atoms at rest, scalar relativity and no spin–orbit coupling. It has an isotropic (Fermi contact) part and a dipolar one, and its principal values include both. The core's polarisation is included for O, and left out for the metals. The nuclear g-factors are 5.586 for ¹H, −0.758 for ¹⁷O, 1.231 for ¹¹⁵In, 1.344 for ⁶⁹Ga and 0.350 for ⁶⁷Zn, from PySCF's table. An atom's spin is that within its own sphere, so the atoms' spins add up to less than one, and H's small sphere holds only about 37% of a neutral H atom's. The spread is the share of the atoms over which the spin lies, by the participation ratio of their spins' sizes. The pattern's standard deviation is that in field of all the ESR lines together, resolved splittings included, from the couplings of all the cell's In, Ga and H, taken as those isotopes, over all directions, at a g of 2 and in a much greater field. It isn't one line's width, and where one nucleus gives most of it, ESR may see separate lines. In, Ga and Zn count as bonded to O within 2.65, 2.35 and 2.5 Å, and to H within 2.45, 2.2 and 2.25, and H to O within 1.3.", "film's_making": "The film is modelled by 8 cubic, periodic and stoichiometric cells of 162 atoms, with no surface and no hydrogen of their own. A learned potential cooled each from a melt, at 10 K/ps from 1,900 to 700 K, at no pressure. r²SCAN relaxed the cells to zero pressure, though a cube keeps a shear stress of about 1 GPa, and aged them: it put a vacancy (neutral, and +2) or a proton at each O, or a hydride beside each metal atom, relaxed, undid that and relaxed again, and kept any form that was over 0.04 eV lower with no O–O or metal–metal bond. A wider search can still find lower ones. A sputtered or ALD film isn't made so, and its structure may differ.", "known_errors": "Such a form is almost never the stable one, and many sites have none. Of about 2,100, 99% lay over the mean of the two neighbouring charges in HSE06, and a neutral H atom by 1.7 to 3.2 eV. In eight small radicals in r²SCAN, each element's largest principal values were on average within 3% of those of PySCF with all electrons. In another, whose spin lies in a p orbital of O, r²SCAN's isotropic part there was 50% too large, and HSE06's 4%. At a Zn with spin in its d shell, the core's term that is left out can exceed the isotropic coupling. In six defects' cells in r²SCAN, four k-points moved the largest isotropic coupling by at most 3%, though in three the gap closed, so a larger cell, which wasn't tried, might not hold the electron so. LAK's and HSE06's values are at r²SCAN's structure, and would differ at their own. No second code has repeated a film.", "lab_check": "Against the largest principal values at ten nuclei, of interstitial Zn in ZnSe, H in CaF₂, muonium in MgO and the radicals ZnH, GaO and InO, HSE06's median miss was 5%, with eight within 30%, which passes our bars of 15% and three quarters. r²SCAN's was 5%, and LAK's 6%. But the only Ga and In among them, in GaO and InO, were 46 and 68% too small in HSE06, 30 and 44% in r²SCAN, and 10 and 12% in LAK. We found no measured coupling of a vacancy, or in a film.", "series": "Hyperfine couplings: single H atoms in oxygen vacancies in amorphous Ga–Zn oxide (Ga:Zn = 1:1)", "cell": {"name": "cell 8, site 152, from a later search", "atoms_with_no_defect": "Ga36 Zn36 O90", "side_Å": 12.65, "film's_density_g/cm³": 5.17}, "charge": "0", "hydrogen_is": "H on metal", "metals_about_the_vacant_site_in_the_perfect_film": "Ga2Zn", "atoms_within_4_Å_of_the_defect_or_described_below,_by_their_numbers_in_this_cell,_xyz_in_Å": "the vacant site: 0.02 0.14 0.30; H 161: 0.00 0.00 0.00; Ga 19: 0.69 -0.34 -1.45; Ga 28: -1.38 0.95 0.65; Zn 66: 0.95 0.74 2.30; O 103: -1.72 1.68 -1.03; O 148: 2.45 0.90 1.10; O 125: 1.63 -1.84 -1.12; O 82: 1.75 1.12 -1.94; O 119: -2.72 -0.21 1.06; O 94: -0.58 -0.71 -2.73; O 124: -0.82 -2.86 -0.54; Zn 52: 2.20 2.14 -0.35; Zn 63: -2.17 0.26 -2.18; O 115: -1.65 2.42 1.75; O 126: 0.60 3.37 -0.06; Ga 17: 0.90 -3.20 0.04; O 80: 1.64 -2.57 1.64; Ga 12: -0.13 3.45 1.68; Zn 68: -0.74 3.14 -1.80; O 77: 1.00 -0.54 3.82; O 99: 0.92 2.70 2.96; Ga 31: -3.42 -1.64 0.11; O 158: -3.13 -1.48 -1.68; Zn 56: -1.64 -2.68 -2.25; Ga 33: -3.27 3.31 2.15", "about_this_form": ["In r²SCAN this form's highest filled level lies over the conduction edge or within 0.3 eV of it, so in a larger cell the band may take its electrons."], "electrons": "one more than O²⁻, OH⁻, H⁻ and H₂ need", "spin's_spread": {"r²SCAN": 0.057, "LAK": 0.056, "HSE06": 0.049}, "atom_with_the_most_spin_in_its_sphere": {"r²SCAN": "Zn 66", "LAK": "Zn 66", "HSE06": "Zn 66"}, "nuclei,_which_are_any_H_and_the_atoms_with_the_most_spin_or_contact_density": [{"nucleus": "¹H of atom 161", "neighbours_(and_how_many_O_each_metal_has)": "Ga at 1.64 Å (3 O), Ga at 1.80 Å (3 O); nearest O at 2.62 and 2.70 Å", "spin_in_s,_p_and_d": {"r²SCAN": "0.015 0.005 0.000", "LAK": "0.012 0.005 0.000", "HSE06": "0.014 0.005 0.000"}, "isotropic_coupling_MHz": {"r²SCAN": 60.9, "LAK": 46.4, "HSE06": 53.9}, "principal_values_MHz": {"r²SCAN": [49.9, 50.7, 82.1], "LAK": [34.5, 35.6, 69.0], "HSE06": [41.6, 42.7, 77.5]}}, {"nucleus": "⁶⁷Zn of atom 66", "neighbours": "O at 1.93, 1.99 and 2.06 Å; nearest metal Ga at 2.86 Å", "from_the_defect_Å": 2.28, "in_the_perfect_film": "O at 1.90, 1.94, 2.06 and 2.10 Å; nearest metal Ga at 2.81 Å", "moved_from_there_Å": 1.25, "spin_in_s,_p_and_d": {"r²SCAN": "0.076 0.052 0.005", "LAK": "0.079 0.056 0.003", "HSE06": "0.080 0.054 0.005"}, "isotropic_coupling_MHz": {"r²SCAN": 353, "LAK": 354, "HSE06": 357}, "principal_values_MHz": {"r²SCAN": [343, 345, 372], "LAK": [342, 344, 375], "HSE06": [346, 347, 377]}}, {"nucleus": "⁶⁹Ga of atom 28", "neighbours": "O at 1.81, 1.85 and 1.86 Å; H at 1.80 Å; nearest metal Zn at 2.86 Å", "from_the_defect_Å": 1.65, "in_the_perfect_film": "O at 1.80, 1.83, 1.84 and 1.84 Å; nearest metal Zn at 2.91 Å", "moved_from_there_Å": 0.28, "spin_in_s,_p_and_d": {"r²SCAN": "0.045 0.049 0.011", "LAK": "0.045 0.049 0.010", "HSE06": "0.052 0.055 0.012"}, "isotropic_coupling_MHz": {"r²SCAN": 886, "LAK": 881, "HSE06": 992}, "principal_values_MHz": {"r²SCAN": [850, 851, 957], "LAK": [840, 844, 959], "HSE06": [952, 953, 1070]}}, {"nucleus": "⁶⁹Ga of atom 19", "neighbours": "O at 1.79, 1.85 and 1.87 Å; H at 1.64 Å; nearest metal Zn at 3.01 Å", "from_the_defect_Å": 1.64, "in_the_perfect_film": "O at 1.81, 1.85, 1.86 and 1.87 Å; nearest metal Zn at 3.02 Å", "moved_from_there_Å": 0.09, "spin_in_s,_p_and_d": {"r²SCAN": "0.033 0.046 0.005", "LAK": "0.034 0.048 0.005", "HSE06": "0.035 0.049 0.006"}, "isotropic_coupling_MHz": {"r²SCAN": 634, "LAK": 639, "HSE06": 672}, "principal_values_MHz": {"r²SCAN": [603, 604, 694], "LAK": [608, 609, 701], "HSE06": [640, 641, 735]}}, {"nucleus": "¹⁷O of atom 115", "neighbours_(and_how_many_O_each_metal_has)": "Ga at 1.84 Å (4 O), Ga at 1.85 Å (3 O), Ga at 1.89 Å (5 O)", "from_the_defect_Å": 3.17, "in_the_perfect_film": "Ga at 1.83 Å (4 O), Ga at 1.84 Å (4 O), Ga at 1.92 Å (5 O)", "moved_from_there_Å": 0.12, "spin_in_s,_p_and_d": {"r²SCAN": "0.010 0.039 0.000", "LAK": "0.010 0.042 0.000", "HSE06": "0.011 0.039 0.000"}, "isotropic_coupling_MHz": {"r²SCAN": -96, "LAK": -97, "HSE06": -102}, "principal_values_MHz": {"r²SCAN": [-87, -88, -112], "LAK": [-88, -89, -113], "HSE06": [-93, -94, -119]}}, {"nucleus": "¹⁷O of atom 77", "neighbours_(and_how_many_O_each_metal_has)": "Ga at 1.90 Å (4 O), Zn at 1.99 Å (3 O), Zn at 2.02 Å (4 O), Zn at 2.12 Å (4 O)", "from_the_defect_Å": 3.71, "in_the_perfect_film": "Ga at 1.90 Å (4 O), Zn at 2.01 Å (4 O), Zn at 2.06 Å (4 O), Zn at 2.12 Å (4 O)", "moved_from_there_Å": 0.13, "spin_in_s,_p_and_d": {"r²SCAN": "0.004 0.019 0.000", "LAK": "0.004 0.024 0.000", "HSE06": "0.004 0.018 0.000"}, "isotropic_coupling_MHz": {"r²SCAN": -42.0, "LAK": -42.0, "HSE06": -38.1}, "principal_values_MHz": {"r²SCAN": [-38.0, -38.0, -49.8], "LAK": [-37.3, -37.5, -51.0], "HSE06": [-34.1, -34.2, -46.0]}}, {"nucleus": "⁶⁹Ga of atom 33", "neighbours": "O at 1.81, 1.88, 1.89, 2.04 and 2.08 Å; nearest metal Ga at 2.87 Å", "from_the_defect_Å": 4.92, "in_the_perfect_film": "O at 1.81, 1.87, 1.92, 1.98 and 2.15 Å; nearest metal Ga at 2.89 Å", "moved_from_there_Å": 0.08, "spin_in_s,_p_and_d": {"r²SCAN": "0.009 0.006 0.001", "LAK": "0.008 0.006 0.001", "HSE06": "0.008 0.006 0.001"}, "isotropic_coupling_MHz": {"r²SCAN": 171, "LAK": 156, "HSE06": 153}, "principal_values_MHz": {"r²SCAN": [166, 167, 179], "LAK": [152, 152, 165], "HSE06": [149, 149, 162]}}], "ESR_pattern's_standard_deviation_mT": {"whole": {"r²SCAN": 44.4, "LAK": 44.2, "HSE06": 48.5}, "without_the_nucleus_that_adds_most": {"r²SCAN": 26.7, "LAK": 26.6, "HSE06": 27.8}}, "run_times": ["r²SCAN single point with spin, and hyperfine couplings, in VASP (162 atoms): 1,566 s on 16 vCPUs (AMD EPYC).", "LAK single point with spin, and hyperfine couplings, in VASP (162 atoms): 2,276 s on 16 vCPUs (AMD EPYC).", "HSE06 single point with spin, and hyperfine couplings, in VASP (162 atoms): 4,057 s on 32 vCPUs (AMD EPYC)."]}